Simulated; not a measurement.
{"formula": "KFe(SO4)2", "space_group": "C2/m", "property": "magnetocrystalline anisotropy and orbital moments", "method": {"name": "r²SCAN with spin–orbit coupling, in the projected form, by second variation", "program": "dft", "known_error": "On insulators with first-row d³ or high-spin d⁵ ions in our tests, it missed the measured anisotropy by up to 0.35 meV per magnetic atom. On eight of those in the DFT code, second variation missed by up to 0.13 meV, which was half of that crystal's measured value, and gave the wrong sign for one with a tiny anisotropy. r²SCAN has no unique form for spins that can tilt. On 60 random magnets with small cells, in the DFT code but with older PAW data and coarser k-meshes, the spin–orbit part in its multicollinear form, which we trust less, differed from the projected form's by a median of 21%, and had the other sign for 6. In the projected form, second variation came within 10% of self-consistent runs for 56 of the 58 of those that had both."}, "notes": ["These values belong to the calculated collinear order, which may well not be the real one, and another order would have others.", "In the calculated order, spins are opposed in half of the Fe–Fe pairs at 4.83 Å and in all at 5.19 Å. The real crystal's pattern can be another.", "The anisotropy is for 0 K, and includes the dipolar energy. We haven't tested the orbital moments against measurements.", "An element's sites are numbered as they come in the structure.", "The remaining notes are on the crystal's structure and ground state.", "In our tests on oxides, the gap in r²SCAN with a U missed measured ones by 0.5 eV on average, and was about as often too wide as too narrow.", "r²SCAN+U can choose the wrong magnetic order, or give one to a crystal that really has none."], "caution": "Some of these results are doubtful; see the notes after them.", "values": {"anisotropy_constant_MJ_per_m3": 0.046, "anisotropy_energy_meV_per_magnetic_atom": 0.048, "easy_axis": "[0.85 −0.26 1]", "hard_axis": "[0.28 1 −0.12]", "direction_is_clear_of_the_known_error": false, "orbital_moments_μB": {"spins along [0.85 −0.26 1]": {"Fe": 0.016}, "spins along [−0.96 1 0.97]": {"Fe": 0.015}}}, "structure": {"cell": {"a": 8.153, "b": 5.19, "c": 7.867, "beta": 95.31}, "sites": [["K", "2a", 0, 0, 0], ["Fe", "2c", 0, 0, 0.5], ["S", "4i", 0.372, 0, 0.7025], ["O", "4i", 0.2398, 0, 0.5605], ["O", "4i", 0.3128, 0, 0.8702], ["O", "8j", 0.0232, 0.2676, 0.317]], "relaxed_in": "r²SCAN+U (U = 2.5 eV on Fe)", "starting_structure": "a measured one from the Crystallography Open Database"}, "ground_state": {"method": "r²SCAN+U", "program": "dft", "energy_above_hull_meV_per_atom": 0, "magnetic_order": "antiferromagnetic"}, "notes_on_the_results": {"notes": ["Spin–orbit coupling is added to the collinear state by second variation. In r²SCAN the spin moments within atomic spheres are Fe ±3.96, O1 ±0.08, O3 ±0.07 μB. This calculation leaves out the U, so its moments and gap differ from the ground state's. Without spin–orbit coupling, and on a rough k-mesh, the gap is about 1.9 eV.", "The easiest direction comes out as [0.85 −0.26 1]. Spins along [−0.96 1 0.97] cost 0.048 meV per magnetic atom more, and along [0.28 1 −0.12], the hardest, 0.119. The barrier between the first two is K = 0.046 MJ/m³. K is less than semilocal functionals usually miss by in an insulator, so which direction is easier isn't settled. The order has less symmetry than the crystal, and this is for the domain whose spins are reversed by the shortest step along [110] and kept by that along [1 −1 0].", "In meV per magnetic atom, the energy along [−0.96 1 0.97] less that along [0.85 −0.26 1] is made of +0.053 from spin–orbit coupling in second variation and −0.005 from the dipolar fields between the atoms (without a sample's shape). Half the change in each element's spin–orbit energy is K +0.000, Fe +0.039, S +0.004, O +0.010. That splits what two elements cause together equally between them, and would add up to the first part if second order were exact.", "Orbital moments are means over a site's atoms, projected on orthogonalised (Löwdin) atomic orbitals, in second variation, and positive where parallel to the atom's spin.", "The dipolar part is summed over the spin density of the run without spin–orbit coupling. It leaves out each atom's field on itself, taking an atom to be all the points that lie nearest to it. With touching spheres as the atoms, it would be −0.006 meV per magnetic atom, in place of −0.005.", "In its projected form, r²SCAN sees the spin density only along the direction that is being tested, so a tilt of the spins away from that direction has no exchange field.", "The finest k-mesh has 256 points, with a smearing of 0.05 eV. The directions are compared by their free energies at that smearing. The PAW data and the cutoff, of 594 eV, are the defaults of the DFT code."]}, "run_times": {"this_property": ["r²SCAN single point (24 atoms, 32 k-points, spin-polarised): 46 s on 4 vCPUs (Intel Xeon).", "NumPy and SciPy, dipolar sum over the spin density: 34 s on 4 vCPUs (Intel Xeon).", "r²SCAN single point with force-theorem magnetic anisotropy, continued from the converged state, 2 runs (24 atoms, 32 k-points, spin-polarised): 2.5 min and 8.1 min (256-point k-mesh for the non-self-consistent bands) on 4 vCPUs (Intel Xeon).", "Together these used 48 vCPU-minutes."]}}